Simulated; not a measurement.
{"formula": "Mg2MnN2", "space_group": "C2/m", "property": "relaxed structure and formation energy", "method": {"name": "r²SCAN", "program": "dft", "known_error": "On compounds other than oxides and halides in our tests, it missed measured formation enthalpies by 0.06 eV per atom and volumes by 1.6% on average. Its competing phases and elements may have used one too. Put on one zero, their energies agreed within 0.13 meV per atom in nine of ten, but about one magnetic run in fifty ended in another state."}, "notes": ["A learned potential took the relaxation's first steps, and DFT finished it. No distortion of lower symmetry was looked for, except any that an order of spins or orbitals brings, so the crystal may be unstable against one.", "The hull is built from a list of measured and predicted phases of these elements, in the same method. Most of those were relaxed by a learned potential and then loosely by DFT, which in a few left the potential's cell as it was.", "In our tests the cohesive energies of 22 transition metals missed by 0.4 eV per atom on average, and a compound carries its elements' errors in proportion.", "A label such as Mg1 counts that element's sites, in the structure's order.", "The formation energy is relative to hcp Mg, antiferromagnetic δ-Mn (lower in r²SCAN than its usual form) and N₂ molecules.", "Our list of phases has no other structure of this formula, so none was compared.", "The relaxed crystal is itself among the listed phases, one from the Materials Project.", "r²SCAN can choose the wrong magnetic order, or give one to a crystal that really has none."], "caution": "Some of these results are doubtful; see the notes after them.", "structure": {"cell": {"a": 9.769, "b": 4.241, "c": 6.203, "beta": 112.93}, "sites": [["Mg", "4i", 0.0114, 0, 0.2287], ["Mg", "4i", 0.3319, 0, 0.9286], ["Mn", "4i", 0.3487, 0, 0.4002], ["N", "4i", 0.1791, 0, 0.1064], ["N", "4i", 0.4972, 0, 0.7206]], "relaxed_in": "r²SCAN", "before_relaxation": {"source": "a calculated one from the Materials Project", "space_group": "C2/m", "cell": {"a": 10.012, "b": 4.344, "c": 6.183, "beta": 116.77}, "sites": [["Mg", "4i", 0.0219, 0, 0.2497], ["Mg", "4i", 0.3269, 0, 0.9024], ["Mn", "4i", 0.3635, 0, 0.3774], ["N", "4i", 0.1805, 0, 0.1104], ["N", "4i", 0.4853, 0, 0.7214]]}}, "values": {"formation_energy_eV_per_atom": -0.748, "energy_above_hull_meV_per_atom": 64, "cohesive_energy_eV_per_atom": 3.99, "band_gap_eV": 0.31, "gap_is_direct": false, "least_direct_gap_eV": 0.66, "density_g_per_cm3": 3.69, "volume_Å3_per_atom": 11.83, "magnetic_order": "antiferromagnetic", "kind_of_order_is_decided_in_this_method": true, "net_moment_μB_per_formula_unit": 0.0, "dimensions_of_bonding": 3, "is_polar": false, "nearest_neighbours_Å": {"Mn–N": 1.93, "Mg–N": 2.06}, "neighbours": {"Mg1": "4 N (1 at 2.06, 2 at 2.15 and 1 at 2.18 Å) [MgN₄, with angles of 94, 98, 99 and 161°]", "Mg2": "5 N (2 at 2.13, 2 at 2.17 and 1 at 2.43 Å) [MgN₅ square pyramid]", "Mn": "3 N (2 at 1.93 and 1 at 1.95 Å) and 1 Mn at 2.72 Å [MnN₃, flat, with angles of 91, 98 and 171°]", "N1": "1 Mn at 1.93 Å and 5 Mg at 2.06 to 2.18 Å", "N2": "2 Mn at 1.93 and 1.95 Å (89° apart) and 4 Mg (2 at 2.15, 1 at 2.17 and 1 at 2.43 Å)"}, "shortest_distances_of_other_pairs_Å": {"Mg–Mg": 2.76, "Mg–Mn": 2.87}, "lowest_mixture_of_other_formulas": [{"formula": "Mg3N2", "space_group": "Ia-3", "share_of_atoms": 0.5, "formation_energy_eV_per_atom": -0.922, "structure_is_from": "the Materials Project"}, {"formula": "MgMn2N2", "space_group": "R-3m", "share_of_atoms": 0.5, "formation_energy_eV_per_atom": -0.703, "structure_is_from": "our own calculations"}], "energy_above_that_mixture_meV_per_atom": 64}, "notes_on_the_results": {"notes": ["Through its 4 N, Mg1 shares edges with 5 Mg, and corners with 4 Mg (Mg–N–Mg 91 to 172°) and 6 Mn. Through its 5 N, Mg2 shares edges with 7 Mg and 1 Mn, and corners with 4 Mg (Mg–N–Mg 91 to 172°) and 5 Mn. Through its 3 N, Mn shares edges with 1 Mg and 1 Mn, and corners with 11 Mg.", "The band gap is indirect, from the zone-boundary point k = (0.5, 0.5, 0) to the zone-boundary point k = (0, 0, 0.5). The least direct gap lies at the zone-boundary point k = (0, 0, 0.5). Here k is in the reciprocal axes of the conventional cell.", "Without a U, the gap in r²SCAN of a compound with moments on an open d shell can be several times too narrow."]}, "run_times": {"relaxation_and_ground_state": ["The learned potential PET-OMat, first guess at the structure, which DFT may not use (10 atoms): 10 s on 4 vCPUs (Intel Xeon).", "r²SCAN single point (10 atoms, 72 k-points, spin-polarised): 7 s on 4 vCPUs (AMD EPYC).", "r²SCAN single point, 18 runs (spin-polarised): from 9 s (10 atoms, 420 k-points, light settings) to 22 s (20 atoms, 270 k-points, light settings) on 16 vCPUs (AMD EPYC), summing to 4.1 min.", "r²SCAN relaxation, 5 runs (spin-polarised): from 14 s (10 atoms, 180 k-points, 7 steps) to 33 s (10 atoms, 360 k-points, 12 steps) on 16 vCPUs (AMD EPYC), summing to 1.9 min.", "r²SCAN single point with band energies, 2 runs (10 atoms, 324 k-points, spin-polarised): 14 s (bands at 38 k-points) and 23 s (bands at 283 k-points) on 16 vCPUs (AMD EPYC).", "Together these used 1.8 vCPU-hours."]}}